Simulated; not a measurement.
{"formula": "Cs2AgIrF6", "space_group": "Fm-3m", "property": "Bader charges", "method": {"name": "r²SCAN, with Bader's analysis of the density", "program": "our DFT code", "known_error": "In our tests on over 100 crystals, our DFT code's and VASP's mean charges of an element differed by 0.01 e in the median, and by about 0.3 e at most, in perchlorates, where our DFT code's match a calculation with all the electrons."}, "notes": ["A Bader charge is not an oxidation state: in a salt it's usually smaller, and in an alloy it also counts how the atoms share the space.", "Our own script averages the atoms' charges, and gives any maximum of the density on a bond between two like atoms of a non-metal or metalloid to those atoms.", "The values leave out spin–orbit coupling.", "The remaining notes are on the crystal's structure and ground state.", "r²SCAN puts Cu's and Ag's filled d levels too high, so such a compound's gap is typically 1 to 2 eV too narrow, and can close.", "With spin–orbit coupling a gap in r²SCAN is usually too narrow, so it needn't be nearer the real one than the gap without."], "values": {"mean_charges_e": {"Cs": 0.93, "Ag": 0.84, "Ir": 1.67, "F": -0.73}, "mean_basin_volumes_Å3": {"Cs": 31.5, "Ag": 18.3, "Ir": 13.7, "F": 13.5}}, "structure": {"cell": {"a": 8.898}, "sites": [["Cs", "8c", 0.25, 0.25, 0.25], ["Ag", "4a", 0, 0, 0], ["Ir", "4b", 0.5, 0.5, 0.5], ["F", "24e", 0.272, 0, 0]], "relaxed_in": "r²SCAN", "starting_structure": "a calculated one from the Alexandria database"}, "ground_state": {"method": "r²SCAN", "program": "our DFT code", "energy_above_hull_meV_per_atom": 37, "magnetic_order": "none"}, "run_times": {"this_property": ["Our DFT code, r²SCAN single point with Bader charges (10 atoms, 6×6×6 k-mesh): 13 s on 4 vCPUs (Intel Xeon)."]}}